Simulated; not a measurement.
{"formula": "AgFeV2O7", "space_group": "P-1", "property": "band gap and magnetic moments under pressure", "method": {"name": "r²SCAN+U (U = 2.5 eV on Fe and 1 eV on V), from cells of slightly less and more volume with the shape and atoms relaxed, at 0 K", "program": "dft", "known_error": "In our tests of r²SCAN on nine mostly stiff crystals without moments, the gap's dE/d ln V was on average 1.0 eV from the measured one and its dE/dP 7 meV per GPa, though a soft crystal's error per GPa can be many times that, and those tests say nothing of a magnet's slopes."}, "notes": ["The remaining notes are on the crystal's structure and ground state.", "In our tests on oxides, the gap in r²SCAN with a U missed measured ones by 0.5 eV on average, and was about as often too wide as too narrow.", "r²SCAN+U can choose the wrong magnetic order, or give one to a crystal that really has none."], "structure": {"cell": {"a": 5.617, "b": 7.456, "c": 7.65, "alpha": 64.89, "beta": 89.55, "gamma": 78.83}, "sites": [["Ag", "2i", 0.1682, 0.3363, 0.4601], ["Fe", "2i", 0.1756, 0.3182, 0.9756], ["V", "2i", 0.2975, 0.7817, 0.2467], ["V", "2i", 0.3053, 0.7767, 0.7127], ["O", "2i", 0.08, 0.6544, 0.2271], ["O", "2i", 0.1018, 0.635, 0.8605], ["O", "2i", 0.2087, 0.0156, 0.6609], ["O", "2i", 0.2238, 0.0241, 0.0899], ["O", "2i", 0.3215, 0.7516, 0.4894], ["O", "2i", 0.4114, 0.3013, 0.1749], ["O", "2i", 0.4287, 0.329, 0.794]], "relaxed_in": "r²SCAN+U (U = 2.5 eV on Fe and 1 eV on V)", "starting_structure": "a measured one from the Crystallography Open Database"}, "values": {"gap_slope_with_pressure_meV_per_GPa": -16.8, "gap_slope_with_log_volume_eV": 1.46, "least_direct_gap_slope_with_log_volume_eV": 1.51, "log_moment_slope_with_log_volume": 0.04, "hydrostatic_bulk_modulus_GPa": 87.1}, "ground_state": {"method": "r²SCAN+U", "program": "dft", "energy_above_hull_meV_per_atom": 0, "band_gap_eV": 1.69, "magnetic_order": "antiferromagnetic"}, "notes_on_the_results": {"notes": ["With 2% less and more volume (steps of 0.02 in ln V), and the shape and atoms relaxed, in the same magnetic order, the pressure changes by +1.75 and −1.73 GPa, which is a bulk modulus of 87.1 GPa. Each 1% of volume changes a by 0.24%, b by 0.52% and c by 0.34%, and the angles too.", "The r²SCAN+U gap changes by −28 meV when squeezed and by +31 meV when stretched, so dE/d ln V is 1.46 eV and dE/dP is −16.8 meV per GPa.", "The least direct gap changes by −29 meV when squeezed and by +32 meV when stretched, so its dE/d ln V is 1.51 eV and its dE/dP is −17.3 meV per GPa.", "The integral of the spin density's size, which is 0.44 μB per atom, changes by −0.08% when squeezed and by +0.10% when stretched, so d ln m/d ln V is 0.04."]}, "run_times": {"this_property": ["r²SCAN+U relaxation in a fixed cell, 11 runs (44 atoms, 72 k-points, spin-polarised): from 2.7 min (4 steps) to 6.2 min (6 steps) on 16 vCPUs, summing to 43 min.", "r²SCAN+U single point with band energies, 3 runs (44 atoms, 72 k-points, spin-polarised): from 80 s (bands at 38 k-points) to 1.8 min (bands at 64 k-points) on 16 vCPUs (AMD EPYC), summing to 4.8 min.", "Together these used 13 vCPU-hours."]}}